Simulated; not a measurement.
{"film": "amorphous In–Ga–Zn oxide (In:Ga:Zn = 3:1:2)", "defect": "an oxygen vacancy", "method": "Plane-wave PAW DFT in VASP 6.6.1, with the potentials In_d, Ga_d_GW, Zn, O and H, at 450 eV, in a periodic amorphous cell of about 72 metal atoms, made self-consistent at the one k-point (¼, ¼, ¼). Each run begins with a rough one in PBEsol, which in a charged cell gives a BRMIX warning, as it starts from neutral atoms. Every run is a single point at a structure that r²SCAN relaxed in our DFT code, in a cell that a learned potential had quenched. A defect's structure is a minimum from a search about one site. It needn't be the lowest there, nor its charge the stable one. The cell has one defect for about 100 O, and a uniform background cancels any charge. Its O are matched to the perfect film's by the least movement, which also names any vacant site, and a distance from the defect is from the nearest of that site and its H. The O K edge is the absorption of X-rays by one O's 1s electron, in the dipole approximation, as the mean of three polarisations. The cell is made self-consistent, without spin, with a whole 1s electron or half of one taken from that O and from the cell, in the meta-GGA r²SCAN or LAK. With that density held, the empty levels are found at four special k-points. A line's energy is its level, plus the cost in total energy of the whole hole in the same functional, plus one constant for each method, which puts crystalline ZnO's highest peak at 537.6 eV, the median of seven published spectra, which span 1.1 eV. Lines are Gaussians, 1 eV wide at half height, and there are no vibrations or excitations of a second electron. Everything is for 528 to 548 eV. The edge is where the cross-section first reaches 0.25 Mb, the mean energy is weighted by it, and a peak is a maximum that stands out by 3% of the highest. An initial-state shift is the depth of r²SCAN's 1s level with no hole, less the mean in the perfect cell. For that, the levels of the half of the atoms that lie furthest from the defect are aligned with the perfect cell's. The O is the hydroxyl's, or at a vacancy the one within 4 Å whose level the vacancy changes most, up or down. It's compared with the O at the same site of the perfect film. A film's spectrum would be the mean over all its O. In, Ga and Zn count as bonded to O within 2.65, 2.35 and 2.5 Å, and to H within 2.45, 2.2 and 2.25, and H to O within 1.3.", "film's_making": "The film is modelled by 7 cubic, periodic and stoichiometric cells of 168 atoms, with no surface and no hydrogen of their own. A learned potential cooled each from a melt, at 10 K/ps from 1,900 to 700 K, at no pressure. 1 more of this film's cells was dropped for beginning to crystallise. r²SCAN relaxed the cells to zero pressure, though a cube keeps a shear stress of about 1 GPa, and aged them: it put a vacancy (neutral, and +2) or a proton at each O, or a hydride beside each metal atom, relaxed, undid that and relaxed again, and kept any form that was over 0.04 eV lower with no O–O or metal–metal bond. A wider search can still find lower ones. A sputtered or ALD film isn't made so, and its structure may differ.", "known_errors": "At three sites in r²SCAN with a whole hole, a 3×3×3 mesh in place of the four k-points changed the cross-section by 1% on average, and moved the edge and peaks by at most 0.1 eV, though a faint peak can come or go. No larger cell was tried, and no second code has repeated a spectrum.", "lab_check": "Six measured peaks of crystalline β-Ga₂O₃, In₂O₃ and Mg(OH)₂ were compared with our nearest ones. On the scale that we had fixed beforehand, from the highest peaks of ZnO and MgO, r²SCAN's with a whole hole were 1.0 eV off on average, or 30% of the peaks' spacing, which misses our bar of 15%. That matched different peaks of MgO, so after seeing the spectra we set the scale here on ZnO alone. On it the miss is 0.5 eV (15%) with a whole hole in either functional, which is no fresh test. Half a hole does as well on the oxides, but gives no separate first peak in the hydroxide. The heights weren't checked, and we found no measured spectrum of a film like these or of a defect.", "series": "O K edges: oxygen vacancies in amorphous In–Ga–Zn oxide (In:Ga:Zn = 3:1:2)", "cell": {"name": "cell 2, site 145", "atoms_with_no_defect": "In36 Ga12 Zn24 O96", "side_Å": 12.87, "film's_density_g/cm³": 6.19}, "charge": "0", "metals_about_the_vacant_site_in_the_perfect_film": "In2Ga", "atoms_within_4_Å_of_the_defect_or_described_below,_by_their_numbers_in_this_cell,_xyz_in_Å": "the vacant site: 0.00 0.00 0.00; In 9: -0.57 -1.43 -0.63; O 133: 0.42 1.82 1.00; In 2: 1.29 0.15 1.95; Ga 46: -0.35 2.24 -0.70; O 141: 3.01 -0.18 0.49; O 73: -2.03 2.26 0.43; Ga 45: -1.19 2.04 2.07; O 149: 1.45 2.42 -1.41; O 81: 1.30 -2.33 -1.72; O 101: -1.41 1.98 -2.21; O 99: -0.55 0.65 3.18; O 146: -2.50 -1.39 -1.84; O 93: -0.51 -0.60 -3.31; O 158: -0.71 -3.31 0.72; Zn 57: 3.09 1.36 -0.85; O 127: 1.54 -1.80 2.65; Zn 68: 1.39 -0.74 -3.23; In 13: 3.19 -1.64 -1.16; O 134: 2.94 0.07 -2.36; Ga 43: -0.63 1.17 -3.66", "about_this_form": ["In r²SCAN this form's highest filled level lies over the conduction edge or within 0.3 eV of it, so in a larger cell the band may take its electrons."], "O": "atom 93", "is": "the most changed O within 4 Å", "neighbours_(and_how_many_O_each_metal_has)": "Ga at 1.81 Å (4 O), Zn at 1.90 Å (5 O), In at 2.23 Å (6 O)", "from_the_defect_Å": 3.4, "in_the_perfect_film": "Ga at 1.84 Å (4 O), Zn at 1.94 Å (5 O), In at 2.33 Å (5 O), In at 2.36 Å (6 O)", "moved_from_there_Å": 0.18, "initial-state_shift_in_r²SCAN_eV": -0.62, "of_which_the_change_from_the_perfect_film_eV": -0.34, "absorption_in_the_perfect_film": {"cross-section_in_Mb_at_every_0.5_eV_from_528_eV": {"r²SCAN, whole hole": "0.00 0.00 0.00 0.00 0.00 0.01 0.05 0.12 0.22 0.38 0.63 0.86 0.89 0.75 0.86 0.95 0.78 0.69 0.72 0.80 0.88 0.90 0.91 0.81 0.68 0.55 0.47 0.41 0.38 0.36 0.34 0.31 0.28 0.28 0.30 0.33 0.36 0.37 0.38 0.38 0.34", "r²SCAN, half a hole": "0.00 0.00 0.00 0.00 0.01 0.04 0.09 0.15 0.23 0.36 0.58 0.79 0.73 0.73 0.94 0.97 0.84 0.82 0.83 0.88 0.97 1.13 1.18 1.09 0.93 0.76 0.64 0.56 0.50 0.48 0.44 0.37 0.35 0.35 0.37 0.40 0.41 0.43 0.44 0.42 0.37", "LAK, whole hole": "0.00 0.00 0.00 0.00 0.00 0.01 0.05 0.13 0.23 0.39 0.62 0.83 0.85 0.76 0.89 0.92 0.73 0.66 0.70 0.77 0.84 0.87 0.88 0.78 0.65 0.54 0.46 0.41 0.37 0.35 0.33 0.31 0.28 0.28 0.30 0.32 0.35 0.36 0.37 0.37 0.34"}, "peaks_in_eV_(and_Mb)": {"r²SCAN, whole hole": "533.8 (0.92), 535.4 (0.96), 538.8 (0.91), 547.2 (0.38)", "r²SCAN, half a hole": "533.6 (0.80), 535.3 (1.00), 538.8 (1.19), 547.0 (0.44)", "LAK, whole hole": "533.8 (0.87), 535.3 (0.95), 538.8 (0.88), 547.3 (0.37)"}, "edge_eV": {"r²SCAN, whole hole": 532.11, "r²SCAN, half a hole": 532.09, "LAK, whole hole": 532.09}, "mean_energy_eV": {"r²SCAN, whole hole": 538.6, "r²SCAN, half a hole": 538.9, "LAK, whole hole": 538.59}}, "absorption_with_the_defect": {"cross-section_in_Mb_at_every_0.5_eV_from_528_eV": {"r²SCAN, whole hole": "0.00 0.00 0.00 0.00 0.02 0.04 0.08 0.16 0.28 0.44 0.57 0.70 0.75 0.78 0.85 0.82 0.75 0.74 0.76 0.80 0.84 0.86 0.79 0.68 0.61 0.61 0.54 0.45 0.38 0.35 0.34 0.31 0.33 0.36 0.38 0.39 0.43 0.46 0.44 0.38 0.34", "r²SCAN, half a hole": "0.00 0.00 0.01 0.02 0.05 0.07 0.12 0.20 0.31 0.41 0.53 0.63 0.68 0.79 0.84 0.81 0.81 0.84 0.86 0.86 0.94 1.04 1.02 0.95 0.89 0.82 0.70 0.55 0.48 0.45 0.39 0.38 0.42 0.44 0.45 0.48 0.52 0.53 0.47 0.41 0.40", "LAK, whole hole": "0.00 0.00 0.00 0.00 0.02 0.05 0.09 0.17 0.30 0.44 0.55 0.67 0.72 0.76 0.84 0.79 0.72 0.71 0.73 0.77 0.81 0.83 0.77 0.66 0.59 0.59 0.54 0.45 0.37 0.34 0.33 0.31 0.33 0.35 0.37 0.39 0.43 0.45 0.43 0.37 0.34"}, "peaks_in_eV_(and_Mb)": {"r²SCAN, whole hole": "535.1 (0.86), 538.4 (0.86), 546.6 (0.46)", "r²SCAN, half a hole": "534.9 (0.84), 538.6 (1.05), 546.3 (0.53)", "LAK, whole hole": "535.1 (0.85), 538.4 (0.83), 546.5 (0.45)"}, "edge_eV": {"r²SCAN, whole hole": 531.88, "r²SCAN, half a hole": 531.73, "LAK, whole hole": 531.83}, "mean_energy_eV": {"r²SCAN, whole hole": 538.81, "r²SCAN, half a hole": 539.06, "LAK, whole hole": 538.81}}, "change_from_the_perfect_film_eV": {"edge": {"r²SCAN, whole hole": -0.22, "r²SCAN, half a hole": -0.36, "LAK, whole hole": -0.27}, "mean energy": {"r²SCAN, whole hole": 0.21, "r²SCAN, half a hole": 0.16, "LAK, whole hole": 0.22}}, "run_times": ["r²SCAN ground state, with core levels and field gradients, in VASP, 2 runs (167 to 168 atoms): 426 to 549 s each on 16 vCPUs (AMD EPYC, Intel Xeon).", "r²SCAN single point with a core hole, and its absorption at that density, in VASP, 2 runs (167 to 168 atoms): 1,958 to 2,035 s each on 16 vCPUs (AMD EPYC, Intel Xeon).", "r²SCAN single point with half a core hole, and its absorption at that density, in VASP, 2 runs (167 to 168 atoms): 1,965 to 3,467 s each on 16 vCPUs (AMD EPYC).", "LAK single point with a core hole, and its absorption at that density, in VASP, 2 runs (167 to 168 atoms): 2,187 to 2,364 s each on 16 vCPUs (AMD EPYC).", "LAK ground state, with core levels and field gradients, in VASP, 2 runs (167 to 168 atoms): 531 to 684 s each on 16 vCPUs (AMD EPYC, Intel Xeon)."]}